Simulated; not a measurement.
{"formula": "Np2Se5", "space_group": "P4_2/nmc", "property": "orbital make-up of the electronic states", "method": {"name": "r²SCAN, with Löwdin's projections of the states", "program": "our DFT code", "known_error": "In our tests on 61 crystals, our DFT code and VASP agreed within 0.05 eV on a centre and 1 point on a share nine times in ten, but another choice of orbitals often changes a share by 10 to 60% of itself, and typically moves a centre by 0.1 eV, or by 0.3 for an early metal's d and 0.7 for a metal's p."}, "notes": ["Our DFT code projects the states on free atoms' orbitals, made orthogonal by Löwdin's method, and our own script averages over energy, so counts and shares are approximate.", "A shell's centre is the mean energy of the middle 80% of its filled states, over all its element's atoms, and its marks are the means around their 10% and 90% points. Its count includes its share of the bonds, so a formally empty shell has one too.", "Energies are from the Fermi level, and states are counted down to −12 eV, or −17 for Np 6d and Se 4p. A shell may have gaps between its marks, so its centre is a mean and needn't be a level. Weight in a distant band can pull a mark far out, and the centre too.", "In reality the 5f states of Np are much changed by spin–orbit coupling and by correlation, which are left out, so their figures are only a rough guide.", "Densities of states are of both spins, and are converged to about 5%, except beside narrow peaks and in dips. Those at the Fermi level are averaged over about 0.1 eV, so beside a steep edge they take in its tail.", "The rest of the states lies in shells that aren't named, such as most elements' outer s, or in no orbital, as between the atoms. Most metals' empty p shells aren't projected on, so their neighbours' counts and shares take in part of that weight.", "The d shell of Np is wide enough to take in part of the neighbours' states, so its weight in the filled states and at the Fermi level can be too high.", "These states are calculated without spin–orbit coupling, which would split Se 4p.", "The remaining notes are on the crystal's structure and ground state.", "A partly filled 5f shell has several states in r²SCAN, and a calculation can end in one that is up to 0.1 eV per atom above the lowest, with another gap and another ranking of the magnetic orders.", "The ground state's moments on neptunium are the spins alone, without the orbital moments that spin–orbit coupling brings. The real moments on neptunium, and their order, may be quite different, or they may vanish.", "r²SCAN puts the filled 5f levels of neptunium too high and the empty ones too low, which can close a gap, and then makes its magnetic order unreliable.", "r²SCAN can give a metal moments that are too large, or that the real one lacks, and can choose the wrong order."], "caution": "The crystal's structure or ground state is in some doubt; see the notes after the results.", "structure": {"origin_choice": 2, "cell": {"a": 5.489, "c": 10.925}, "sites": [["Np", "4d", 0.25, 0.25, 0.1493], ["Se", "2a", 0.75, 0.25, 0.75], ["Se", "8g", 0.25, 0.508, 0.8969]], "relaxed_in": "r²SCAN", "starting_structure": "a measured one from the Crystallography Open Database"}, "values": {"filled_shells": {"Np 6d": {"electrons_per_atom": 2.2, "centre_eV": null, "lower_mark_eV": null, "upper_mark_eV": -1.1}, "Np 5f": {"electrons_per_atom": 4.1, "centre_eV": -0.68, "lower_mark_eV": -1.8, "upper_mark_eV": -0.3}, "Se 4p": {"electrons_per_atom": 4.3, "centre_eV": -2.75, "lower_mark_eV": -5.1, "upper_mark_eV": -0.9}}, "states_at_the_fermi_level_per_eV_per_atom": 0.67, "mean_states_per_eV_per_atom_in_ranges_from_the_fermi_level": {"−1.5 to 0 eV": 1.28, "−0.3 to 0 eV": 0.71, "0 to 0.3 eV": 0.47, "0 to 1.5 eV": 0.47}, "shares_at_the_fermi_level_percent": {"Np 5f": 61, "Se 4p": 32, "Np 6d": 5, "the rest": 2}, "states_at_the_fermi_level_per_eV_per_atom_of_its_element": {"Np 6d": 0.11, "Np 5f": 1.42, "Se 4p": 0.3}}, "ground_state": {"method": "r²SCAN", "program": "our DFT code", "energy_above_hull_meV_per_atom": 13, "magnetic_order": "ferromagnetic", "kind_of_order_is_decided_in_this_method": false}, "notes_on_the_results": {"notes": ["Part of Np 6d lies far down, among the s bands, which pull its lower mark down to −12.8 eV, and can pull its centre too, which comes out at −4.29 eV, so neither is given as a value.", "Within 1.5 eV of the Fermi level the density of states, per eV and atom and averaged over about 0.1 eV, is highest (2.32) at −0.55 eV. It stays above half of that from −0.88 to −0.38 eV. Within 1.5 eV of the Fermi level it is lowest (0.14) at +0.85 eV.", "The remaining notes are on the crystal's structure and ground state.", "The magnetic order is undecided, since the states that were compared may fill their orbitals differently."]}, "run_times": {"this_property": ["Our DFT code, r²SCAN single point with density of states, 2 runs (14 atoms, 864-point k-mesh for the density of states, spin-polarised): 91 s (196 k-points) and 2.1 min (500 k-points) on 16 vCPUs (AMD EPYC)."]}}